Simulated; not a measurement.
{"film": "amorphous In–Ga–Zn oxide (In:Ga:Zn = 4:2:3)", "defect": "an oxygen vacancy", "method": "Plane-wave PAW DFT in VASP 6.6.1, with the potentials In_d, Ga_d_GW, Zn, O and H, at 450 eV, in a periodic amorphous cell of about 72 metal atoms, made self-consistent at the one k-point (¼, ¼, ¼). Each run begins with a rough one in PBEsol, which in a charged cell gives a BRMIX warning, as it starts from neutral atoms. Every run is a single point at a structure that r²SCAN relaxed in our DFT code, in a cell that a learned potential had quenched. A defect's structure is a minimum from a search about one site. It needn't be the lowest there, nor its charge the stable one. The cell has one defect for about 100 O, and a uniform background cancels any charge. Its O are matched to the perfect film's by the least movement, which also names any vacant site, and a distance from the defect is from the nearest of that site and its H. The O K edge is the absorption of X-rays by one O's 1s electron, in the dipole approximation, as the mean of three polarisations. The cell is made self-consistent, without spin, with a whole 1s electron or half of one taken from that O and from the cell, in the meta-GGA r²SCAN or LAK. With that density held, the empty levels are found at four special k-points. A line's energy is its level, plus the cost in total energy of the whole hole in the same functional, plus one constant for each method, which puts crystalline ZnO's highest peak at 537.6 eV, the median of seven published spectra, which span 1.1 eV. Lines are Gaussians, 1 eV wide at half height, and there are no vibrations or excitations of a second electron. Everything is for 528 to 548 eV. The edge is where the cross-section first reaches 0.25 Mb, the mean energy is weighted by it, and a peak is a maximum that stands out by 3% of the highest. An initial-state shift is the depth of r²SCAN's 1s level with no hole, less the mean in the perfect cell. For that, the levels of the half of the atoms that lie furthest from the defect are aligned with the perfect cell's. The O is the hydroxyl's, or at a vacancy the one within 4 Å whose level the vacancy changes most, up or down. It's compared with the O at the same site of the perfect film. A film's spectrum would be the mean over all its O. The initial-state shifts aren't corrected for the charged defect's periodic images or background. In, Ga and Zn count as bonded to O within 2.65, 2.35 and 2.5 Å, and to H within 2.45, 2.2 and 2.25, and H to O within 1.3.", "film's_making": "The film is modelled by 6 cubic, periodic and stoichiometric cells of 168 atoms, with no surface and no hydrogen of their own. A learned potential cooled each from a melt, at 10 K/ps from 1,900 to 700 K, at no pressure. 2 more of this film's cells were dropped for beginning to crystallise. r²SCAN relaxed the cells to zero pressure, though a cube keeps a shear stress of about 1 GPa, and aged them: it put a vacancy (neutral, and +2) or a proton at each O, or a hydride beside each metal atom, relaxed, undid that and relaxed again, and kept any form that was over 0.04 eV lower with no O–O or metal–metal bond. A wider search can still find lower ones. A sputtered or ALD film isn't made so, and its structure may differ.", "known_errors": "At three sites in r²SCAN with a whole hole, a 3×3×3 mesh in place of the four k-points changed the cross-section by 1% on average, and moved the edge and peaks by at most 0.1 eV, though a faint peak can come or go. No larger cell was tried, and no second code has repeated a spectrum.", "lab_check": "Six measured peaks of crystalline β-Ga₂O₃, In₂O₃ and Mg(OH)₂ were compared with our nearest ones. On the scale that we had fixed beforehand, from the highest peaks of ZnO and MgO, r²SCAN's with a whole hole were 1.0 eV off on average, or 30% of the peaks' spacing, which misses our bar of 15%. That matched different peaks of MgO, so after seeing the spectra we set the scale here on ZnO alone. On it the miss is 0.5 eV (15%) with a whole hole in either functional, which is no fresh test. Half a hole does as well on the oxides, but gives no separate first peak in the hydroxide. The heights weren't checked, and we found no measured spectrum of a film like these or of a defect.", "series": "O K edges: oxygen vacancies in amorphous In–Ga–Zn oxide (In:Ga:Zn = 4:2:3)", "cell": {"name": "cell 6, site 152", "atoms_with_no_defect": "In32 Ga16 Zn24 O96", "side_Å": 13.03, "film's_density_g/cm³": 6.04}, "charge": "+2", "metals_about_the_vacant_site_in_the_perfect_film": "InGaZn2", "atoms_within_4_Å_of_the_defect_or_described_below,_by_their_numbers_in_this_cell,_xyz_in_Å": "the vacant site: 0.00 0.00 0.00; Zn 59: -1.40 1.16 -1.04; O 122: -0.14 0.32 -2.27; O 140: -0.50 2.37 0.21; In 26: 1.38 1.73 1.10; Ga 45: 1.61 0.27 -1.98; O 77: 0.29 0.62 2.48; Zn 56: 0.18 -2.37 1.33; O 110: 2.29 1.60 -0.82; O 153: -0.63 -2.86 -0.31; O 141: -2.66 -0.38 -1.32; O 88: 1.92 -1.61 1.68; O 146: 2.28 -1.35 -1.68; Zn 70: 3.04 -1.78 0.12; In 8: -2.23 -2.64 -1.58; O 126: -1.12 -2.43 2.73; O 158: 3.08 0.91 2.15; O 139: -3.45 -0.62 1.69; In 1: -1.16 1.76 3.28", "about_this_form": ["The film doesn't go back once this defect is undone, so its changes include a lasting rearrangement."], "O": "atom 110", "is": "the most changed O within 4 Å", "neighbours_(and_how_many_O_each_metal_has)": "Ga at 1.89 Å (4 O), Zn at 1.97 Å (4 O), In at 2.13 Å (5 O), In at 2.21 Å (5 O)", "from_the_defect_Å": 2.91, "in_the_perfect_film": "Zn at 1.86 Å (4 O), In at 2.04 Å (6 O), In at 2.05 Å (5 O)", "moved_from_there_Å": 0.17, "initial-state_shift_in_r²SCAN_eV": 1.34, "of_which_the_change_from_the_perfect_film_eV": 1.67, "absorption_in_the_perfect_film": {"cross-section_in_Mb_at_every_0.5_eV_from_528_eV": {"r²SCAN, whole hole": "0.00 0.00 0.00 0.00 0.01 0.02 0.08 0.18 0.34 0.52 0.70 0.96 1.12 0.88 0.68 0.71 0.76 0.72 0.66 0.67 0.78 0.77 0.60 0.48 0.47 0.43 0.39 0.43 0.46 0.44 0.40 0.36 0.36 0.33 0.31 0.32 0.32 0.30 0.29 0.29 0.32", "r²SCAN, half a hole": "0.00 0.00 0.00 0.00 0.02 0.06 0.12 0.21 0.32 0.43 0.60 0.89 1.03 0.91 0.81 0.88 0.92 0.85 0.77 0.82 0.96 0.95 0.80 0.68 0.60 0.53 0.53 0.57 0.58 0.54 0.48 0.46 0.42 0.38 0.37 0.37 0.35 0.33 0.32 0.34 0.33", "LAK, whole hole": "0.00 0.00 0.00 0.00 0.01 0.03 0.09 0.20 0.35 0.53 0.73 1.01 1.07 0.81 0.67 0.71 0.74 0.68 0.64 0.67 0.77 0.74 0.57 0.46 0.45 0.41 0.37 0.40 0.44 0.42 0.38 0.36 0.36 0.33 0.32 0.32 0.30 0.29 0.27 0.28 0.31"}, "peaks_in_eV_(and_Mb)": {"r²SCAN, whole hole": "533.9 (1.12), 536.0 (0.76), 538.2 (0.80), 542.0 (0.46)", "r²SCAN, half a hole": "533.9 (1.03), 535.9 (0.92), 538.2 (0.98), 541.9 (0.58)", "LAK, whole hole": "533.8 (1.10), 535.9 (0.75), 538.2 (0.78), 542.1 (0.44)"}, "edge_eV": {"r²SCAN, whole hole": 531.73, "r²SCAN, half a hole": 531.7, "LAK, whole hole": 531.67}, "mean_energy_eV": {"r²SCAN, whole hole": 538.32, "r²SCAN, half a hole": 538.56, "LAK, whole hole": 538.25}}, "absorption_with_the_defect": {"cross-section_in_Mb_at_every_0.5_eV_from_528_eV": {"r²SCAN, whole hole": "0.00 0.00 0.00 0.00 0.00 0.00 0.00 0.01 0.03 0.15 0.42 0.74 0.86 0.95 1.24 1.32 1.17 1.06 1.01 0.95 0.80 0.66 0.60 0.58 0.53 0.46 0.40 0.37 0.34 0.33 0.35 0.35 0.32 0.31 0.31 0.32 0.34 0.34 0.30 0.28 0.27", "r²SCAN, half a hole": "0.00 0.00 0.00 0.00 0.00 0.00 0.01 0.03 0.09 0.22 0.41 0.59 0.70 0.88 1.12 1.19 1.22 1.30 1.34 1.25 1.03 0.86 0.89 0.87 0.75 0.62 0.55 0.49 0.44 0.45 0.45 0.41 0.39 0.38 0.37 0.40 0.40 0.36 0.32 0.31 0.31", "LAK, whole hole": "0.00 0.00 0.00 0.00 0.00 0.00 0.00 0.01 0.04 0.19 0.48 0.75 0.83 0.95 1.20 1.21 1.10 1.05 1.00 0.89 0.73 0.63 0.59 0.57 0.52 0.44 0.38 0.35 0.33 0.32 0.34 0.34 0.33 0.32 0.31 0.32 0.33 0.33 0.30 0.27 0.26"}, "peaks_in_eV_(and_Mb)": {"r²SCAN, whole hole": "535.3 (1.34)", "r²SCAN, half a hole": "536.9 (1.34), 539.2 (0.90)", "LAK, whole hole": "535.2 (1.24)"}, "edge_eV": {"r²SCAN, whole hole": 532.72, "r²SCAN, half a hole": 532.6, "LAK, whole hole": 532.62}, "mean_energy_eV": {"r²SCAN, whole hole": 538.45, "r²SCAN, half a hole": 538.77, "LAK, whole hole": 538.43}}, "change_from_the_perfect_film_eV": {"edge": {"r²SCAN, whole hole": 0.98, "r²SCAN, half a hole": 0.9, "LAK, whole hole": 0.95}, "mean energy": {"r²SCAN, whole hole": 0.13, "r²SCAN, half a hole": 0.21, "LAK, whole hole": 0.18}}, "run_times": ["r²SCAN ground state, with core levels and field gradients, in VASP, 2 runs (167 to 168 atoms): 496 to 584 s each on 16 vCPUs (AMD EPYC, Intel Xeon).", "r²SCAN single point with a core hole, and its absorption at that density, in VASP, 2 runs (167 to 168 atoms): 1,920 to 2,798 s each on 16 vCPUs (AMD EPYC, Intel Xeon).", "r²SCAN single point with half a core hole, and its absorption at that density, in VASP, 2 runs (167 to 168 atoms): 1,723 to 2,375 s each on 16 vCPUs (AMD EPYC, Intel Xeon).", "LAK single point with a core hole, and its absorption at that density, in VASP, 2 runs (167 to 168 atoms): 3,147 to 3,155 s each on 16 vCPUs (AMD EPYC).", "LAK ground state, with core levels and field gradients, in VASP, 2 runs (167 to 168 atoms): 709 to 1,191 s each on 16 vCPUs (AMD EPYC, Intel Xeon)."]}